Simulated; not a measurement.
{"formula": "FeSe", "space_group": "P4/nmm", "property": "relaxed structure and ground state", "method": {"name": "vdW-DF3-opt2", "program": "VASP 6.6.1", "in_general": "The crystal is relaxed with density functional theory in VASP, a plane-wave PAW code, using vdW-DF3-opt2, a nonlocal van der Waals functional, with spin. DFT starts from a learned potential's guess (PET-MAD or PET-OMat) where that lies near the starting structure, and from the starting structure too where the guess goes far. A few collinear magnetic orders are tried wherever a moment survives, and the relaxation keeps the starting symmetry unless such an order lowers it. All this is at 0 K, for perfectly ordered crystals, without zero-point energy, spin–orbit coupling or a Hubbard U. VASP gives the energies, forces and stresses, and our own optimiser moves the atoms and the cell, with the stress corrected for the finite cutoff.", "caveats": ["This functional's exchange is a GGA's, which makes a magnetic insulator's gap far too narrow, or closes it. In our test rev-vdW-DF2 gave NiCl₂ 1.0 eV, where HSE06 gave 4.2.", "The ground state's runs didn't search the filling of the open d or f shell, so a state of lower energy, perhaps with a gap, may have been missed."]}, "notes": ["This functional's exchange is a GGA's, which makes a magnetic insulator's gap far too narrow, or closes it. In our test rev-vdW-DF2 gave NiCl₂ 1.0 eV, where HSE06 gave 4.2."], "structure": {"origin_choice": 2, "cell": {"a": 3.659, "c": 5.566}, "sites": [["Fe", "2a", 0.75, 0.25, 0], ["Se", "2c", 0.25, 0.25, 0.2639]], "relaxed_in": "vdW-DF3-opt2", "starting_structure": "a measured one from the Crystallography Open Database", "before_relaxation": {"space_group": "P4/nmm", "origin_choice": 2, "cell": {"a": 3.774, "c": 5.522}, "sites": [["Fe", "2a", 0.75, 0.25, 0], ["Se", "2c", 0.25, 0.25, 0.2653]]}}, "values": {"volume_Å3_per_atom": 18.63, "density_g_per_cm3": 6.01, "formation_energy_eV_per_atom": -0.286, "band_gap_eV": 0.0, "magnetic_order": "antiferromagnetic", "net_spin_moment_μB_per_formula_unit": 0.0, "largest_atomic_spin_moment_μB": 1.78}, "measured": ["Measured at 295 K: a = 3.774 Å and c = 5.522 Å (Greenfield et al., Chemistry of Materials, 2014; COD 4002152). The relaxed volume is 5.2% smaller. In the measured cell, the relaxed fractional coordinates put every atom within 0.01 Å of its measured place."], "notes_on_the_results": {"notes": ["Relaxed FeSe: space group P4/nmm, 4 atoms in the primitive cell, 18.63 Å³ per atom, 6.01 g/cm³", "Neighbours: Fe has 4 Se at 2.35 Å and 4 Fe at 2.59 Å [FeSe₄ tetrahedron, angles 102 to 113°]. Se has 4 Fe at 2.35 Å.", "The strongest bonds, judged by their lengths, form layers, and the shortest contact between those is Se–Se at 3.69 Å.", "DFT ends in this structure both from the starting structure and from a learned potential's guess.", "Formation energy: −0.286 eV per atom, from ferromagnetic bcc Fe (space group Im-3m) and trigonal Se (space group P3_121).", "Magnetism: antiferromagnetic, with no net moment. Spins are opposed in 3/4 of the Fe–Fe pairs at 2.59 Å and in half at 3.66 Å. The moments within atomic spheres, whose radii are about 0.4 of each atom's shortest bond and so grow with it, are Fe ±1.78 μB.", "This is the lowest state found from 26 collinear starts. On one structure close to the final one, rougher runs with fewer k-points give the states these energies in meV per Fe, by the share of Fe–Fe pairs that are opposed: this order (3/4 at 2.59 Å and none at 5.57 Å), −97; half at 2.59 Å and none at 5.57 Å, −89; half at 2.59 Å and all at 5.57 Å, −87; all at 2.59 Å and all at 5.57 Å, −56; parallel (0.2 μB on Fe), 0. With each relaxed and with the full k-points, this state lies 55 meV per Fe below the state without moments. The list leaves out further states, from −56 up.", "This order strains the crystal by up to 0.6% and shifts atoms by up to 0.01 Å, which is averaged out in the structure above.", "Band gap (vdW-DF3-opt2): none, as the valence and conduction bands overlap, by at least 0.10 eV. The density of states at the Fermi level, averaged over about 0.1 eV, is 0.27 per eV per atom."]}, "run_times": {"this_calculation": ["VASP, vdW-DF3-opt2 single point, 28 runs (light settings): from 19 s (4 atoms, 288 k-points) to 26 min (8 atoms, 144 k-points, spin-polarised) on 16 vCPUs, summing to 70 min.", "VASP, vdW-DF3-opt2 single point, 6 runs (16 atoms, spin-polarised, light settings): from 2.8 min (108 k-points) to 14 min (96 k-points) on 32 vCPUs, summing to 33 min.", "The learned potential PET-OMat, finite-difference Hessian to precondition DFT's relaxation, 26 runs: from 7 s to 13 s (both of those: 4 atoms) on 4 vCPUs (Intel Xeon), summing to 3.9 min.", "VASP, vdW-DF3-opt2 relaxation, 22 runs: from 97 s (4 atoms, 256 k-points, 3 steps) to 21 min (8 atoms, 768 k-points, spin-polarised, 4 steps) on 16 vCPUs, summing to 2.9 h.", "VASP, vdW-DF3-opt2 relaxation, 4 runs (16 atoms, spin-polarised): from 18 min (64 k-points, 7 steps) to 30 min (384 k-points, 5 steps) on 32 vCPUs, summing to 1.7 h.", "VASP, vdW-DF3-opt2 single point with band energies (16 atoms, 384 k-points, bands at 385 k-points, spin-polarised): 29 min on 32 vCPUs (AMD EPYC).", "Together these used 151 vCPU-hours."]}}